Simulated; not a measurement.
{"formula": "Bi12TiO20", "space_group": "I23", "property": "a calculation that gave no result", "of": {"calculation": "a search for hops in a learned potential", "settings": {"ion": "O", "by": "interstitial"}}, "method": {"name": "a search for hops in a learned potential, for the crystal as relaxed in r²SCAN", "program": "UPET 0.3.1, and the DFT code"}, "notes": ["The remaining notes are on the crystal's structure and ground state.", "With spin–orbit coupling a gap in r²SCAN is usually too narrow, so it needn't be nearer the real one than the gap without."], "caution": "The crystal's structure or ground state is in some doubt; see the notes after the results.", "structure": {"cell": {"a": 10.216}, "sites": [["Bi", "24f", 0.0159, 0.1769, 0.3189], ["Ti", "2a", 0, 0, 0], ["O", "8c", 0.1932, 0.1932, 0.1932], ["O", "8c", 0.3967, 0.3967, 0.3967], ["O", "24f", 0.0125, 0.3667, 0.7479]], "relaxed_in": "r²SCAN", "starting_structure": "a calculated one from the Materials Project"}, "ground_state": {"method": "r²SCAN", "program": "dft", "energy_above_hull_meV_per_atom": 0, "magnetic_order": "none"}, "notes_on_the_results": {"notes": ["No barrier is given for interstitial O, since the search in the learned potential failed to reach the saddle of a hop that may decide the barrier, and a second search, in PET-OMat, gave no sound path either. So DFT had no sound path to calculate. The search ran in the learned potential PET-MAD, in a supercell of 66 atoms that repeats every 10.2 Å, with the crystal's lattice held. The interstitial and its saddles were then relaxed again in a cell of 264 atoms (17.7 Å), whose energies are given. The potential has no notion of charge. The interstitial can rest in several forms. Form A is at (0.27, 0.27, 0.27), with 1 O at 1.46 Å. Form B, which is 0.04 eV lower, is at (0.11, 0.01, 0.86), with 1 Ti at 1.97 Å and 1 O at 1.46 Å. Form C, which is 0.20 eV higher, is at (0.02, 0.56, 0.01), with 1 Bi at 1.98 Å, 1 more Bi at 2.38 Å and 8 O at 2.78 to 3.24 Å. Form D, which is 0.24 eV higher, is at (0.04, 0.40, 0.17), with 1 O at 1.44 Å. Form F, which is 0.44 eV higher, is at (0.26, 0.38, 0.17), with 1 O at 1.49 Å. Form G, which is 0.62 eV lower, is a pair of O atoms 2.42 Å apart that share one O1 site. Form H, which is 0.46 eV higher, is at (0.33, 0.33, 0.33), with 1 O at 1.42 Å. Form E is 0.34 eV higher. Energies are counted from the interstitial's lowest form. The interstitial's lowest hops are one from form B to form H, in which 2 atoms move together, by 1.27 and 0.98 Å, with its saddle at 0.51 eV in the smaller cell; one from form B to form B, in which 2 atoms move together, by 0.98 and 0.98 Å, at 0.70 eV (0.13 in the smaller cell); one from form G to form A, of 1.50 Å along ⟨111⟩, at 1.07 eV in the smaller cell; one from form D to form F, in which 2 atoms move together, by 1.19 and 1.05 Å, at 1.10 eV (0.48 in the smaller cell); one from form G to form F, in which 3 atoms move together, by 2.69, 2.16 and 0.93 Å, at 1.22 eV in the smaller cell. A saddle that is given only for the smaller cell couldn't be followed into the larger. Of 80 candidate hops, 9 were followed to a saddle. The search dropped 21 of the 80 beforehand, for lying over about 5 eV halfway or for sliding to another resting place. As the potential relaxes them, without DFT, the hops that it followed to a saddle cross the crystal in the (−1 1 1) plane at 1.77 eV, which is at best an upper limit. That figure doesn't count as a value. As the potential relaxes it, a form of the interstitial has equivalent places 0.5 Å apart, which the search counts as one. No saddle was sought for the step between them, so if the path needs that step, the barrier may be higher. Halfway along, and roughly relaxed by the potential in the smaller cell, 2 hops whose saddles weren't reached lie at 0.28 eV (though its saddle is probably over 0.44) and 0.57 eV. The search broke down there, so that is no result. Their bands had their highest images at 8.17 eV and 1.60 eV when given up, which is no result either. The search was then repeated with PET-OMat as the potential. As the potential relaxes them, without DFT, the hops that it followed to a saddle cross the crystal in all three directions at 0.89 eV, which fails a check and may be far off. That figure doesn't count as a value. Halfway along, and roughly relaxed by the potential in the smaller cell, 4 hops whose saddles weren't reached lie at 0.25 eV (though its saddle is probably over 0.41), 0.39 eV (though its saddle is probably over 0.56), 0.49 eV and 0.63 eV. The search broke down there, so that is no result. Their bands had their highest images at 4.20 eV, 1.85 eV, 7.73 eV and 1.12 eV when given up, which is no result either. Every barrier, place, length and energy here, but the perfect crystal's, comes from structures that the learned potential relaxed and DFT didn't. Fixed settings of the search for hops, unless a run says otherwise: BFGS relaxes the defect's forms to 0.015 eV/Å or for 150 steps, whichever comes first. Each hop is first relaxed halfway along, in up to 5 of the roomiest ways past the atoms in between. Only hops that may bear on a barrier, and a few more, get a band, by one of those ways. Another way gets one only if its middle lies below that band's top, so a lower way can be missed. A band starts with 5 to 9 images between its ends, and has springs of 1 eV/Å² and the improved tangent. FIRE moves it to 0.3 eV/Å or for 25 steps, and then, with its top image climbing and looser limits for the others, to 0.04 eV/Å or for 80 steps. A band that passes a resting place is split there. A top image that hasn't settled is then moved on its own, by BFGS. A hop is given up if its ends relax to other places, if over 0.12 eV/Å is left on its top image, or if an atom jumps over 2.2 Å between images. In a larger cell BFGS relaxes each form and saddle to 0.01 eV/Å or for 110 steps, with a saddle kept from moving along its unstable mode, or along its band if none is found. It counts as lost there if its fastest atom's distance to one of its 4 nearest neighbours changes by over 0.3 Å. Any band still running 120 minutes into the search is stopped, and so is any relaxation at 180 minutes. Fixed settings of the denser bands in PET-MAD: up to 12 hops that still have no saddle, and may decide the easiest path or the barrier that was asked for, get such bands from two starts, and keep the lower. Those have 7 to 35 images between their ends, whatever number the run has set, and springs of 5 eV/Å². FIRE moves them whole for up to 250 steps, and only then do their top images climb, by BFGS. They are given up 220 minutes into the search, and in this potential the search's other two limits on time are 180 minutes longer than usual. Within one search, any second potential only recalculates the energies, with no atom moved, and its figures aren't given here.", "The remaining notes are on the crystal's structure and ground state.", "The ground state's band edges weren't searched for again with spin–orbit coupling, so its gap with that may be too wide.", "Without spin–orbit coupling, a wide gap in r²SCAN of an oxide of Bi is typically within about 10% of the measured edge of absorption."]}, "run_times": {"this_calculation": ["The learned potential PET-MAD, relaxations and nudged elastic bands for an interstitial's hops, then single points of the smaller cell in PET-OMat (67 atoms, at least 9 paths, minima and saddles relaxed again with 265 atoms): 3.8 h on 16 vCPUs (AMD EPYC).", "The learned potential PET-OMat, relaxations and nudged elastic bands for an interstitial's hops, then single points of the smaller cell in PET-MAD (67 atoms, at least 18 paths, minima and saddles relaxed again with 265 atoms): 4.1 h on 16 vCPUs (AMD EPYC).", "Together these used 127 vCPU-hours."]}}